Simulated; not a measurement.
{"formula": "Ca2VO3", "space_group": "P-3m1", "property": "dielectric response", "method": {"name": "r²SCAN+U (U = 1 eV on V) finite displacements for the vibrations and the Born charges, by forces and Berry phases, and HSE06 perturbation theory for the electronic permittivity, at 0 K, in its magnetic order and averaged over that order's domains", "program": "dft", "known_error": "In our tests of this method on magnetic insulators in which HSE06 gave a value, most of them with a U, the electronic permittivity was typically 5% from the measured one (12 crystals, whose mean errors reached 10%), and the static one typically 7% (15, many measured at room temperature, whose mean errors reached 21%)."}, "notes": ["Perturbation theory here doesn't take r²SCAN with spin, so the electronic permittivity is HSE06's, on the same structure.", "The indices and the reflectance, at normal incidence, hold well below the gap and above the vibrations, and the polarisability is by Clausius and Mossotti's relation. A single permittivity is a mean over directions, and the single index and the reflectance follow from the mean electronic permittivity. The principal indices are listed lowest first, and the birefringence is their spread.", "Tensors have x along a and y in the plane of a and b, and a Born tensor is that of the atom at its site's listed position, with a row for each direction of the field. An element's sites are numbered in the structure's order.", "The listed frequencies are harmonic, at Γ and transverse, with each degenerate set given once. Stability away from Γ wasn't calculated.", "The remaining notes are on the crystal's structure and ground state.", "In our tests on oxides, the gap in r²SCAN with a U missed measured ones by 0.5 eV on average, and was about as often too wide as too narrow.", "r²SCAN+U can choose the wrong magnetic order, or give one to a crystal that really has none."], "caution": "The crystal's structure or ground state is in some doubt; see the notes after the results.", "structure": {"cell": {"a": 3.285, "c": 7.888}, "sites": [["Ca", "2d", "1/3", "2/3", 0.3215], ["V", "1a", 0, 0, 0], ["O", "1b", 0, 0, 0.5], ["O", "2d", "1/3", "2/3", 0.8547]], "relaxed_in": "r²SCAN+U (U = 1 eV on V)", "starting_structure": "a calculated one from the Open Quantum Materials Database"}, "values": {"static_permittivity": 10.8, "electronic_permittivity": 4.03, "ionic_permittivity": 6.76, "refractive_index": 2.01, "principal_refractive_indices": [1.998, 1.998, 2.028], "birefringence": 0.03, "reflectance_below_the_gap": 0.112, "electronic_polarisability_Å3_per_formula_unit": 8.85, "static_permittivity_tensor": [[10.5, 0, 0], [0, 10.5, 0], [0, 0, 11.3]], "electronic_permittivity_tensor": [[3.99, 0, 0], [0, 3.99, 0], [0, 0, 4.11]], "born_charges_e": [{"site": "Ca", "mean": 2.52, "tensor": [[2.35, 0, 0], [0, 2.35, 0], [0, 0, 2.87]]}, {"site": "V", "mean": 1.48, "tensor": [[1.92, 0, 0], [0, 1.92, 0], [0, 0, 0.61]]}, {"site": "O1", "mean": -2.5, "tensor": [[-2.32, 0, 0], [0, -2.32, 0], [0, 0, -2.88]]}, {"site": "O2", "mean": -2.01, "tensor": [[-2.15, 0, 0], [0, -2.15, 0], [0, 0, -1.74]]}], "infrared_active_frequencies_cm-1": [178, 268, 325, 356, 407, 497], "permittivity_that_each_adds": [0.21, 0.31, 2.28, 2.02, 1.88, 0.06], "other_optical_frequencies_cm-1": [177, 309, 385, 518], "highest_polar_longitudinal_frequency_cm-1": 594}, "ground_state": {"method": "r²SCAN+U", "program": "dft", "energy_above_hull_meV_per_atom": 27, "magnetic_order": "antiferromagnetic"}, "notes_on_the_results": {"notes": ["Of the 6.76 that the ions add to the mean permittivity, 2.28 comes from the vibration at 325 cm⁻¹ (kinetic energy 83% O and 17% Ca), 2.02 from that at 356 cm⁻¹ (73% O, 14% Ca and 13% V) and 1.88 from that at 407 cm⁻¹ (78% O and 19% V). The lowest vibration that adds 0.1 or more is at 178 cm⁻¹ (53% V, 35% Ca and 12% O), and adds 0.21. The polar vibrations' mean frequency, weighted by what each adds and taken over inverse squares, is 335 cm⁻¹.", "The lowest optical vibration's kinetic energy is 93% Ca, and the highest one's 74% O and 26% Ca.", "The structure's symmetry forbids piezoelectricity.", "For comparison, the crystal was relaxed again and calculated wholly in PBEsol, with a U of 2.4 eV on V. Its volume there is 1.9% smaller. That gives a mean electronic permittivity of 4.85 and a static one of 12.0, with the lowest vibration at 175 cm⁻¹. That relaxation, and any run in PBEsol with phonons or Berry phases, count in this record's times, but not in its values.", "The remaining notes are on the crystal's structure and ground state.", "The lowest calculated mixture of competing phases rests on the fitted energy of V, with which that metal's compounds are usually off by 0.1 eV for each of its atoms, and seldom by over 0.3. Alloys and other metal-rich compounds of V are left out in r²SCAN+U, and one of them might lower the mixture.", "A non-collinear magnetic order, of which none was calculated, is likely to be lower.", "In its magnetic order, a distortion shifts atoms by up to 0.03 Å, which is averaged out in the structure that is given."]}, "run_times": {"this_property": ["r²SCAN+U finite-difference Γ-point phonons with their ground state (24 atoms, 48 k-points, spin-polarised): 21 min on 16 vCPUs (AMD EPYC).", "r²SCAN+U single point with Berry-phase polarisation, 19 runs (24 atoms, 100 k-points, spin-polarised): 65 s to 3.8 min each on 16 vCPUs, summing to 44 min.", "HSE06 single point (24 atoms, 3×3×3 k-mesh, spin-polarised): 51 s on 16 vCPUs (AMD EPYC).", "HSE06 DFPT permittivity and Born charges with their ground state (24 atoms, 3×3×3 k-mesh, spin-polarised): 20 min on 32 vCPUs (AMD EPYC).", "PBEsol+U single point, 2 runs (24 atoms, spin-polarised): 19 s (36 k-points) and 73 s (150 k-points) on 4 vCPUs (Intel Xeon Platinum 8488C).", "PBEsol+U relaxation (24 atoms, 36 k-points, spin-polarised, 5 steps): 21 s on 4 vCPUs (AMD EPYC).", "PBEsol+U single point with band energies, 3 runs (24 atoms, 150 k-points, spin-polarised): from 32 s (bands at 10 k-points) to 87 s (bands at 95 k-points) on 4 vCPUs, summing to 2.8 min.", "PBEsol+U single point with band energies (24 atoms, 150 k-points, bands at 69 k-points, spin-polarised): 4 s on one H100 GPU.", "PBEsol+U single point with band energies (24 atoms, 150 k-points, bands at 6 k-points, spin-polarised): 12 s on 16 vCPUs (AMD EPYC).", "PBEsol+U DFPT Γ-point phonons, permittivity and Born charges with their ground state (24 atoms, 48 k-points, 192-point k-mesh for the field's response in a reduced basis, spin-polarised): 26 min on 16 vCPUs (AMD EPYC).", "Together these used 35 vCPU-hours and 4 s of an H100."]}}